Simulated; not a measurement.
{"formula": "MnPt5Sn", "space_group": "P4/mmm", "property": "electric field gradients and quadrupole couplings", "method": {"name": "r²SCAN", "program": "dft", "known_error": "These runs use the DFT code's usual PAW data, as the ground state did."}, "notes": ["The gradients are for atoms at rest. Vzz is the tensor's principal value of largest size. A coupling is the size of eQVzz/h, for the isotope's tabulated quadrupole moment Q (Stone, IAEA, INDC(NDS)-0833, 2021). A site's number counts its element's sites in the structure's order.", "Spin–orbit coupling is left out, which can move the gradients at and beside Pt and Sn. In our tests it moved some heavy elements' by next to nothing, and Bi's in Bi₂Se₃ by over half.", "The gradients are those of the magnetic state, whose order, uneven filling of the orbitals or slight distortion can give a site a gradient or an asymmetry that the structure's symmetry forbids. Where it makes a site's atoms differ, the largest is given. An NQR line leaves out the hyperfine field of that order, which would split it.", "The remaining notes are on the crystal's structure and ground state.", "r²SCAN can give a metal moments that are too large, or that the real one lacks, and can choose the wrong order."], "caution": "Some of these results are doubtful; see the notes after them.", "structure": {"cell": {"a": 3.911, "c": 7.707}, "sites": [["Mn", "1a", 0, 0, 0], ["Pt", "1c", 0.5, 0.5, 0], ["Pt", "4i", 0, 0.5, 0.2544], ["Sn", "1d", 0.5, 0.5, 0.5]], "relaxed_in": "r²SCAN", "starting_structure": "a guess, made by putting other elements into a structure that a learned potential had relaxed, and scaling its cell"}, "values": {"sites": {"Mn": {"Vzz_1e21_V_per_m2": -0.52, "asymmetry": 0.0, "isotope": "55Mn", "quadrupole_coupling_size_MHz": 4.11, "highest_NQR_line_MHz": 1.23}, "Pt1": {"Vzz_1e21_V_per_m2": -8.59, "asymmetry": 0.0, "Vzz_axis": "along c"}, "Pt2": {"Vzz_1e21_V_per_m2": 8.34, "asymmetry": 0.46, "Vzz_axis": "along c"}, "Sn": {"Vzz_1e21_V_per_m2": -7.97, "asymmetry": 0.0}}}, "ground_state": {"method": "r²SCAN", "program": "dft", "energy_above_hull_meV_per_atom": 34, "magnetic_order": "ferromagnetic"}, "notes_on_the_results": {"notes": ["By Löwdin's projections in the DFT code, Pt1's d orbitals hold 9.07 electrons, and dxy + dx²−y² − (dxz + dyz)/2 − dz² is +0.05, with z along the axis of Vzz; Pt2's d orbitals hold 9.07 electrons, and dxy + dx²−y² − (dxz + dyz)/2 − dz² is −0.07, with z along the axis of Vzz. These counts move charge from anions to cations, so they compare only between sites with like neighbours, and to about 0.03 electron. A positive imbalance makes Vzz more positive, but uneven p orbitals, which aren't counted, often outweigh it.", "The gradient at Pt1 and Pt2 is what is left of large parts that cancel.", "At Mn and Sn, a coarser mesh of k-points may change the gradient by up to a quarter, or by 0.04 × 10²¹ V/m² where it is small.", "We haven't compared a gradient at Pt1 and Pt2 with measurement, so the known error doesn't cover it."]}, "run_times": {"this_property": ["r²SCAN single point with electric field gradients, 3 runs (7 atoms, 3,388 k-points, spin-polarised): 35 to 85 s each on 16 vCPUs (Intel Xeon), summing to 2.8 min.", "r²SCAN search for the lowest filling of the orbitals with electric field gradients (7 atoms, 3,388 k-points, spin-polarised): 81 s on 16 vCPUs (Intel Xeon).", "r²SCAN single point with electric field gradients on a coarser k-mesh as a check, 3 runs (7 atoms, 1,536 k-points, spin-polarised): 83 to 96 s each on 4 vCPUs (Intel Xeon), summing to 4.4 min.", "r²SCAN search for the lowest filling of the orbitals with electric field gradients on a coarser k-mesh as a check (7 atoms, 1,536 k-points, spin-polarised): 98 s on 4 vCPUs (Intel Xeon).", "r²SCAN single point (7 atoms, 810 k-points, spin-polarised): 1.9 min on 4 vCPUs (AMD EPYC).", "Together these used 98 vCPU-minutes."]}}